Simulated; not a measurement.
{"formula": "Na3DyTm2Te6", "space_group": "C2/m", "property": "refractive index and optical absorption", "method": {"name": "r²SCAN+rVV10 by independent particles, moved to HSE06's gap, without excitons, local fields, phonons or spin–orbit coupling", "program": "our DFT code", "known_error": "We have no test with 4f electrons held in the core, and in our tests on 54 other crystals with direct gaps over 1.2 eV, it missed the refractive index measured below the gap by 3% on average."}, "notes": ["If p, d or f levels of Te form a band edge, spin–orbit coupling mixes them, which can brighten a weak or forbidden transition, though not one that parity forbids, and can shrink the spread between polarisations. The 4f electrons of Dy and Tm are held in the core, so every transition from or to them is missing, and the real crystal can absorb light below these onsets.", "The onsets share the error of HSE06's gap. In our tests on six semiconductors with 4f electrons in the core, HSE06's gap was narrower than the measured one, mostly an edge of absorption, by 0.35 eV on average and by up to 0.6.", "Coordinates of k are in the reciprocal axes of the conventional cell.", "The remaining notes are on the crystal's structure and ground state.", "Dy and Tm are calculated as trivalent, with their 4f electrons held in the core, so those moments and levels are left out. Their PAW files are pslibrary's, regenerated with an added f projector that was set by agreement with VASP.", "Tm's empty 4f level may really lie below the conduction band, and narrow the gap.", "The gap in r²SCAN+rVV10 is typically 20 to 30% too narrow, by our tests.", "With spin–orbit coupling a gap in r²SCAN+rVV10 is usually too narrow, so it needn't be nearer the real one than the gap without.", "The ground state's values with spin–orbit coupling are our DFT code's without it, plus the changes that VASP finds in r²SCAN, since our DFT code can't add it with our PAW files that hold 4f electrons in the core."], "caution": "Some of these results are doubtful; see the notes after them.", "values": {"refractive_index_at_long_wavelengths": 2.6, "electronic_permittivity": 6.79, "refractive_index_at_589_nm": 2.91, "refractive_index_at_589_nm_by_polarisation": {"perpendicular to the ab plane": 2.7, "along b": 3.0, "along a": 3.0}, "birefringence_at_long_wavelengths": 0.171, "birefringence_at_589_nm": 0.301, "abbe_number": null, "onset_of_direct_absorption_at_1_per_μm_eV": 2.97, "onset_above_band_gap_eV": 1.15, "onset_of_direct_absorption_at_10_per_μm_eV": 3.05, "direct_absorption_at_589_nm_per_μm": 0, "efficiency_of_an_ideal_solar_cell_0.5_μm_thick_by_direct_absorption_percent": 2.9}, "structure": {"cell": {"a": 7.545, "b": 13.067, "c": 7.836, "beta": 108.72}, "sites": [["Na", "2a", 0, 0, 0], ["Na", "4g", 0, 0.3345, 0], ["Dy", "2d", 0, 0.5, 0.5], ["Tm", "4h", 0, 0.1668, 0.5], ["Te", "4i", 0.2413, 0, 0.733], ["Te", "8j", 0.2459, 0.3319, 0.7331]], "relaxed_in": "r²SCAN+rVV10", "starting_structure": "a calculated one from the Alexandria database"}, "ground_state": {"method": "r²SCAN+rVV10", "program": "our DFT code", "energy_above_hull_meV_per_atom": 0, "magnetic_order_without_4f_moments": "none"}, "notes_on_the_results": {"notes": ["Every transition is moved up by 0.38 eV, which makes the least direct gap 2.51 eV, as in HSE06. The band gap in HSE06 is 1.81 eV, and without phonons nothing is absorbed between the two.", "The transition across r²SCAN+rVV10's least direct gap, at a point near k = (0, 0.8, 0.01), is forbidden or nearly so: its Kane energy 2|p|²/m is under 0.01 eV. The first transition at that point whose mean Kane energy is 1 eV or more lies 0.81 eV higher.", "Direct absorption that is under 1 per μm, but can still matter in a thick piece, begins at the least direct gap of 2.51 eV.", "Some polarisation reaches 1 per μm at 2.96 eV, and at 3.08 eV all of them do, a spread of 0.12 eV. The first polarisation lies along b and the last perpendicular to the ab plane, 90° apart.", "Up to 10 eV, the mean ε₂, smoothed by 0.1 eV, has peaks of 16 at 3.3 eV and 12 at 5.5 eV.", "The mean index rises by 0.3453 from 656 to 486 nm, for an Abbe number of 5.5, which doesn't count, since the crystal absorbs at or near those wavelengths.", "Sunlight (AM1.5G) offers 19.3 mA/cm² above the band gap of 1.81 eV, of which a film 500 nm thick on a mirror, with no reflection at its front, absorbs 2.1 by direct transitions. With only the radiative loss of a perfect absorber with that gap, a film's efficiency would be 2.9%. With so indirect a gap a real film also absorbs with a phonon's help, as silicon does, and could be far more efficient.", "Spin–orbit coupling, which is left out, narrows the least direct gap by an estimated 0.14 eV, and may move the onsets by as much. A solar cell's efficiency could be far from this one.", "The remaining notes are on the crystal's structure and ground state.", "The ground state's band edges weren't searched for again with spin–orbit coupling, so its gap with that may be too wide."]}, "run_times": {"this_property": ["Our DFT code, HSE06 single point with band energies (12 atoms, 36 k-points, bands at 5 k-points): 4.5 min on 16 vCPUs (Intel Xeon).", "Our DFT code, r²SCAN+rVV10 single point with independent-particle optics (12 atoms, 60 k-points, 158 bands, k·p interpolation between the k-points): 3.1 min on 4 vCPUs (Intel Xeon).", "Our DFT code, r²SCAN+rVV10 single point with independent-particle optics (12 atoms, 60 k-points, 1 k-point for the optics, 39 empty bands): 55 s on 4 vCPUs (Intel Xeon).", "Together these used 88 vCPU-minutes."]}}